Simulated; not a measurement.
{"material": "amorphous SiO₂/largely crystalline HfO₂ with an oxide layer of 75% Ti and 25% C", "family": "dipole layers between amorphous silica and largely crystalline hafnia", "design": {"dopant": "Ti", "codopant": "C", "share": 25}, "added_cations_1e14_per_cm2": {"C": 1.81, "Ti": 5.44}, "method": "Learned potentials made this structure. NEP89 quenched the two films, and PET-MAD relaxed them, and then, with every mass set to 25 u, melted the middle of the stack at 5000 K, held it at 3200 K for 4.5 ps, cooled it to 1400 K in 9 ps and then to 100 K, and relaxed it. r²SCAN at 500 eV (PAW, Γ point, dipole correction) then relaxed it for up to 12 steps, towards 0.12 eV/Å. Atoms tagged 0 stayed where the potentials put them, and those tagged 2 moved as one body. The undoped stacks' and crystalline oxides' values were calculated beforehand in the DFT code, with the same PAW files. A threshold shift is the vacuum step of a blank, which is the same stack with a layer of HfO₂, less this stack's. In trials with C alone, no chain of bonds joined the silica to the hafnia in 12 of 16 cells. The shift of such a cell is that of two separate faces with the oxide between them, and not of a bonded gate stack. About half of the carbon was free CO₂.", "check_against_measurements": "This method missed its check: for six elements, differences between mean shifts were 0.32 V off, where 0.25 was allowed and predicting no change gives 0.44. That supports a large change's direction, and not its size. The other quantities are unchecked. No measured shift was compared for C. Measured with Ti alone, in other stacks: about +0.25 V for 1 nm of its oxide (Maeng et al., Applied Physics Letters 96, 082905, 2010).", "limits": "There is no silicon channel, gate metal or fixed charge, and the layer was put at the interface by hand. The potentials have no explicit long-range electrostatics. PET-MAD's energies favour large dipoles more than r²SCAN's do, so it probably exaggerates differences between layers. The slab's free faces can set its gap. The melt's height is fixed by an assumed volume for each oxide, which the added thickness mostly repeats.", "note": "This is one small glass. Its step scatters from glass to glass by 0.6 to 1.2 V, depending on the layer, so only the mean of many is a prediction. A state's shares are as the DFT code divides it among the atoms, and another division would give other shares.", "zero_of_the_shifts": "The blank only adds HfO₂ to HfO₂, which should shift nothing, yet its vacuum step lies 0.26 ± 0.05 V from that of the stack with no layer, for an unknown cause. So the zero of these shifts is unsure by about that much, and those from the blank were mostly more negative than the measured ones. This layer's mean shift is negative from the blank and positive from the stack with no layer, so the calculation doesn't show which way it moves a threshold.", "threshold_shift_of_all_cells_V": {"mean": -0.143, "standard_error": 0.059, "cells": 124, "mean_from_the_stack_with_no_layer": 0.131}, "r2SCAN": {"vacuum_step_hafnia_less_silica_eV": -0.513, "slab_gap_eV": 2.951, "highest_filled_state_shares": {"O": 0.96, "Si": 0.0, "Hf": 0.04, "C": 0.0, "Ti": 0.0}, "lowest_empty_state_shares": {"O": 0.18, "Si": 0.02, "Hf": 0.01, "C": 0.0, "Ti": 0.79}, "threshold_shift_V": -0.221, "largest_force_left_eV_per_angstrom": 0.112, "dopants": {"C": {"effective_coordination_number": 2.45, "oxygen_bond_angstrom": 1.221, "share_of_its_oxygens_on_Si": 0.0, "share_of_its_oxygens_on_Hf": 0.4}, "Ti": {"effective_coordination_number": 4.15, "oxygen_bond_angstrom": 1.855, "share_of_its_oxygens_on_Si": 0.38, "share_of_its_oxygens_on_Hf": 0.54}}, "Si_O_Si_bridges": 42, "oxygens_on_one_Si": 11, "O_O_bonds": 0}, "structure_from_the_learned_potentials": {"cell_angstrom": [10.5, 10.5, 29.0], "elements": "O O Si O O O O O O O Si O O O Si Si O O Si Si O O Si Si O O Si O Si Si O Si Si Si Si Si O Si Si O Si O Si O O O O O Si O O O O O O Si O O O O O O O Si O O Si O O O O O O Hf Hf Hf O O O Hf O O O O O Hf O O O Hf Hf Hf O O O Hf O O O O O Hf O O O O O O O Hf O O O O Hf O Hf O O Hf Hf O O O Hf O O O O O Hf O Hf Hf Hf Hf O Hf O O O Hf O Hf C O O O C Ti O Ti Ti O O O Ti O O O Ti O O O Ti O O O", "tags": "101000101101001011110110100000111000111111111010111100001000001000010111221122212111221111121222212112122121221211111212211122222221111211122221111111111111111111111111", "positions_angstrom": [[8.66, 8.588, 10.026], [10.096, 2.97, 5.972], [1.367, 9.455, 10.89], [10.276, 7.886, 8.095], [8.275, 9.634, 7.451], [0.673, 5.413, 7.213], [8.139, 4.75, 10.314], [6.567, 9.819, 5.306], [1.195, 6.392, 9.706], [2.804, 9.696, 11.334], [7.968, 6.648, 6.32], [0.03, 9.013, 15.952], [10.433, 0.871, 7.516], [6.603, 4.826, 8.312], [9.065, 5.815, 13.399], [10.237, 1.318, 5.961], [6.144, 10.484, 13.164], [8.254, 9.154, 12.599], [7.189, 9.376, 13.791], [2.35, 5.505, 10.464], [8.426, 7.992, 5.465], [3.328, 3.399, 13.745], [6.324, 2.327, 10.755], [3.906, 7.888, 7.87], [3.522, 6.506, 10.946], [9.047, 0.356, 5.337], [1.273, 0.52, 8.347], [5.052, 3.951, 6.491], [8.095, 9.594, 5.838], [8.754, 8.41, 8.403], [5.661, 3.826, 10.542], [4.786, 7.468, 10.632], [3.09, 2.8, 9.535], [2.573, 0.771, 5.807], [4.541, 2.48, 6.942], [5.128, 10.182, 5.972], [3.603, 0.729, 13.183], [9.966, 2.904, 12.597], [9.127, 8.299, 11.566], [9.769, 4.454, 12.942], [6.584, 5.03, 9.919], [5.165, 8.562, 11.74], [2.4, 3.28, 12.412], [2.775, 4.386, 9.351], [3.178, 2.57, 11.145], [2.347, 10.496, 7.243], [6.872, 7.196, 17.052], [4.578, 6.407, 7.722], [8.82, 3.353, 9.786], [9.763, 2.758, 10.961], [6.062, 6.491, 10.365], [7.568, 2.278, 9.673], [7.896, 7.128, 7.89], [5.435, 1.147, 6.654], [3.135, 2.264, 6.146], [9.962, 4.317, 6.934], [9.185, 6.798, 12.082], [4.354, 2.448, 8.548], [2.32, 7.533, 7.632], [6.473, 6.124, 5.963], [8.878, 5.3, 6.21], [1.109, 0.936, 5.126], [4.294, 8.368, 9.351], [0.96, 6.769, 8.107], [9.624, 3.639, 8.38], [4.681, 8.892, 6.857], [5.628, 5.337, 7.114], [1.857, 1.839, 9.065], [3.78, 10.468, 5.048], [0.195, 8.857, 11.737], [1.036, 2.485, 12.776], [0.885, 9.923, 9.466], [5.784, 5.635, 21.942], [7.039, 2.133, 23.523], [0.433, 2.074, 19.694], [6.058, 1.867, 19.844], [8.508, 5.637, 22.128], [5.785, 2.134, 21.941], [5.747, 0.384, 23.898], [7.066, 9.09, 16.653], [5.746, 7.39, 23.898], [2.031, 3.283, 19.765], [7.005, 7.842, 19.767], [2.875, 9.427, 16.333], [0.492, 3.886, 23.89], [9.624, 7.385, 22.416], [7.78, 4.488, 16.547], [9.714, 7.422, 20.26], [9.889, 3.844, 20.234], [3.658, 0.354, 17.935], [6.698, 5.865, 15.592], [7.042, 9.132, 23.523], [6.726, 8.133, 14.688], [3.26, 2.136, 22.137], [5.788, 9.13, 21.94], [9.622, 3.885, 22.415], [0.493, 0.385, 23.89], [6.017, 2.473, 14.904], [8.509, 9.134, 22.129], [5.018, 3.929, 20.23], [8.594, 9.398, 17.819], [4.372, 7.388, 22.428], [7.499, 2.559, 18.736], [8.189, 7.383, 23.946], [2.934, 3.885, 23.95], [4.554, 7.329, 20.354], [5.746, 3.888, 23.898], [10.161, 2.639, 17.878], [8.187, 3.885, 23.942], [1.784, 9.134, 23.523], [1.805, 1.134, 18.201], [0.492, 7.385, 23.89], [9.821, 0.384, 20.247], [2.046, 5.936, 19.244], [6.022, 5.919, 19.824], [3.505, 8.958, 18.759], [1.205, 2.404, 16.544], [0.535, 5.629, 21.934], [10.047, 5.436, 17.847], [1.786, 5.633, 23.522], [7.041, 5.635, 23.523], [3.833, 1.229, 15.968], [4.465, 0.427, 20.215], [0.566, 4.019, 15.597], [9.623, 0.386, 22.417], [3.257, 9.138, 22.137], [2.933, 0.386, 23.952], [3.258, 5.637, 22.136], [0.532, 2.133, 21.935], [8.189, 0.384, 23.945], [4.373, 0.386, 22.429], [4.2, 7.624, 16.164], [0.156, 5.708, 19.769], [8.641, 9.225, 19.744], [5.402, 9.12, 19.808], [4.374, 3.888, 22.426], [2.957, 3.498, 16.796], [3.108, 7.11, 18.041], [4.623, 2.151, 18.391], [0.534, 9.13, 21.935], [8.505, 2.134, 22.129], [1.786, 2.135, 23.522], [2.932, 7.385, 23.951], [3.551, 3.884, 18.741], [0.356, 8.859, 17.046], [7.038, 0.031, 20.019], [7.53, 5.604, 13.814], [3.588, 8.853, 14.369], [3.597, 8.561, 15.599], [2.858, 0.27, 14.766], [0.736, 8.679, 18.138], [7.209, 1.63, 13.876], [8.49, 3.957, 18.109], [1.777, 6.592, 16.597], [6.848, 2.37, 12.275], [1.262, 0.995, 15.149], [4.631, 10.354, 11.945], [4.99, 4.868, 15.529], [4.569, 5.698, 18.304], [5.623, 9.914, 17.748], [0.297, 5.68, 16.129], [5.372, 0.991, 10.708], [7.698, 10.407, 14.989], [9.028, 2.017, 13.579], [4.339, 3.25, 15.264], [1.922, 4.736, 11.817], [7.713, 5.143, 19.262], [9.834, 6.418, 14.719]]}, "structure_after_r2SCAN": {"cell_angstrom": [10.5, 10.5, 29.0], "elements": "O O Si O O O O O O O Si O O O Si Si O O Si Si O O Si Si O O Si O Si Si O Si Si Si Si Si O Si Si O Si O Si O O O O O Si O O O O O O Si O O O O O O O Si O O Si O O O O O O Hf Hf Hf O O O Hf O O O O O Hf O O O Hf Hf Hf O O O Hf O O O O O Hf O O O O O O O Hf O O O O Hf O Hf O O Hf Hf O O O Hf O O O O O Hf O Hf Hf Hf Hf O Hf O O O Hf O Hf C O O O C Ti O Ti Ti O O O Ti O O O Ti O O O Ti O O O", "tags": "101000101101001011110110100000111000111111111010111100001000001000010111221122212111221111121222212112122121221211111212211122222221111211122221111111111111111111111111", "positions_angstrom": [[8.68, 8.651, 10.0], [10.096, 2.97, 5.972], [1.426, 9.508, 10.898], [10.276, 7.886, 8.095], [8.275, 9.634, 7.451], [0.673, 5.413, 7.213], [8.154, 4.751, 10.309], [6.567, 9.819, 5.306], [1.194, 6.391, 9.697], [2.871, 9.721, 11.312], [7.968, 6.648, 6.32], [0.292, 9.079, 15.742], [10.433, 0.871, 7.516], [6.603, 4.826, 8.312], [9.236, 5.905, 13.322], [10.237, 1.318, 5.961], [6.166, 10.521, 13.174], [8.299, 9.245, 12.508], [7.272, 9.45, 13.719], [2.374, 5.522, 10.431], [8.426, 7.992, 5.465], [3.426, 3.464, 13.681], [6.363, 2.312, 10.73], [3.906, 7.888, 7.87], [3.54, 6.528, 10.898], [9.047, 0.356, 5.337], [1.273, 0.52, 8.347], [5.052, 3.951, 6.491], [8.095, 9.594, 5.838], [8.754, 8.41, 8.403], [5.691, 3.81, 10.54], [4.817, 7.481, 10.617], [3.086, 2.814, 9.51], [2.573, 0.771, 5.807], [4.541, 2.48, 6.942], [5.128, 10.182, 5.972], [3.669, 0.836, 13.085], [10.065, 2.977, 12.566], [9.192, 8.369, 11.521], [9.927, 4.538, 12.868], [6.599, 5.025, 9.92], [5.22, 8.561, 11.726], [2.477, 3.313, 12.374], [2.779, 4.4, 9.311], [3.233, 2.596, 11.107], [2.347, 10.496, 7.243], [7.072, 7.326, 17.024], [4.578, 6.407, 7.722], [8.838, 3.356, 9.787], [9.801, 2.774, 10.948], [6.079, 6.486, 10.356], [7.603, 2.275, 9.644], [7.896, 7.128, 7.89], [5.435, 1.147, 6.654], [3.135, 2.264, 6.146], [9.962, 4.317, 6.934], [9.288, 6.86, 11.984], [4.354, 2.448, 8.548], [2.32, 7.533, 7.632], [6.473, 6.124, 5.963], [8.878, 5.3, 6.21], [1.109, 0.936, 5.126], [4.332, 8.384, 9.334], [0.96, 6.769, 8.107], [9.624, 3.639, 8.38], [4.681, 8.892, 6.857], [5.628, 5.337, 7.114], [1.848, 1.849, 9.057], [3.78, 10.468, 5.048], [0.237, 8.951, 11.737], [1.119, 2.506, 12.725], [0.934, 9.912, 9.457], [6.154, 5.859, 21.749], [7.409, 2.357, 23.33], [0.764, 2.297, 19.532], [6.391, 2.098, 19.647], [8.877, 5.861, 21.935], [6.155, 2.358, 21.748], [6.117, 0.608, 23.705], [7.317, 9.208, 16.567], [6.115, 7.614, 23.704], [2.366, 3.507, 19.622], [7.346, 8.075, 19.612], [3.141, 9.6, 16.228], [0.862, 4.11, 23.697], [9.993, 7.609, 22.223], [7.989, 4.687, 16.413], [10.064, 7.65, 20.065], [10.23, 4.066, 20.056], [3.934, 0.57, 17.832], [6.853, 6.054, 15.49], [7.411, 9.356, 23.33], [6.905, 8.188, 14.627], [3.629, 2.36, 21.944], [6.157, 9.354, 21.747], [9.992, 4.109, 22.222], [0.863, 0.609, 23.697], [6.176, 2.567, 14.895], [8.879, 9.358, 21.936], [5.376, 4.147, 20.041], [8.879, 9.56, 17.646], [4.741, 7.612, 22.235], [7.835, 2.757, 18.534], [8.558, 7.607, 23.753], [3.304, 4.109, 23.757], [4.889, 7.531, 20.142], [6.116, 4.112, 23.705], [10.483, 2.873, 17.709], [8.556, 4.109, 23.749], [2.154, 9.358, 23.33], [2.094, 1.356, 18.089], [0.862, 7.609, 23.697], [10.157, 0.608, 20.063], [2.363, 6.147, 19.086], [6.378, 6.156, 19.599], [3.806, 9.179, 18.64], [1.5, 2.606, 16.405], [0.905, 5.853, 21.741], [10.361, 5.642, 17.658], [2.155, 5.857, 23.329], [7.41, 5.859, 23.33], [3.895, 1.45, 15.851], [4.795, 0.661, 20.026], [0.912, 4.237, 15.442], [9.992, 0.61, 22.224], [3.627, 9.362, 21.944], [3.303, 0.61, 23.759], [3.628, 5.861, 21.943], [0.902, 2.357, 21.742], [8.558, 0.608, 23.752], [4.743, 0.61, 22.236], [4.482, 7.827, 16.003], [0.47, 5.925, 19.59], [8.981, 9.45, 19.579], [5.735, 9.346, 19.646], [4.743, 4.112, 22.233], [3.237, 3.742, 16.679], [3.443, 7.327, 17.923], [4.945, 2.369, 18.198], [0.904, 9.354, 21.742], [8.875, 2.358, 21.936], [2.156, 2.359, 23.329], [3.301, 7.609, 23.758], [3.878, 4.106, 18.599], [0.629, 9.054, 16.846], [7.369, 0.259, 19.822], [7.706, 5.701, 13.744], [3.665, 8.97, 14.223], [3.802, 8.724, 15.455], [2.949, 0.411, 14.683], [1.007, 9.006, 17.953], [7.33, 1.709, 13.859], [8.797, 4.171, 17.925], [2.084, 6.832, 16.473], [6.929, 2.356, 12.232], [1.366, 1.13, 15.077], [4.696, 10.365, 11.927], [5.17, 5.044, 15.304], [4.893, 5.895, 18.104], [5.902, 10.124, 17.588], [0.619, 5.902, 15.967], [5.423, 0.977, 10.664], [7.842, 10.486, 14.883], [9.125, 2.144, 13.585], [4.508, 3.422, 15.167], [1.977, 4.761, 11.791], [8.084, 5.361, 19.112], [10.05, 6.563, 14.58]]}, "run_times": ["melt and quench of 2 cells with the learned potential PET-MAD, 64 runs (168 atoms): 2,254 to 6,858 s each on 4 vCPUs (AMD EPYC, Intel Xeon).", "r²SCAN relaxation, 124 runs (168 atoms): 97 to 1,110 s each on 16 vCPUs (AMD EPYC, Intel Xeon).", "HSE06 single point, 4 runs (168 atoms): 434 to 783 s each on 16 vCPUs (AMD EPYC, Intel Xeon)."]}